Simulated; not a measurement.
{"formula": "SrMg2AuGa", "space_group": "I4mm", "property": "plasma frequency and Fermi velocity", "method": {"name": "r²SCAN", "program": "The DFT code and BoltzTraP2 26.3.1", "known_error": "In our tests on 28 metals, its plasma frequencies missed the measured ones by 13% in the median and were mostly too high, most of all in the magnets Fe and FeSn, at 1.7 and 2.6 times the measured."}, "notes": ["BoltzTraP2 interpolated the bands from 161 irreducible k-points. The sums over the Fermi surface are at 300 K, without spin–orbit coupling. The plasma frequency is Drude's, unscreened. All electrons are taken to have one mean free path λ, which isn't calculated. Correlations that make electrons heavier are left out."], "values": {"plasma_frequency_eV": 5.57, "rms_fermi_velocity_1e5_m_per_s": 6.76, "resistivity_times_mean_free_path_1e-16_ohm_m2": 11.5, "lowest_plasma_frequency_eV": 5.43, "highest_plasma_frequency_eV": 5.86, "resistivity_times_mean_free_path_along_best_axis_1e-16_ohm_m2": 11.1, "resistivity_times_mean_free_path_along_worst_axis_1e-16_ohm_m2": 12.5}, "structure": {"cell": {"a": 4.468, "c": 11.962}, "sites": [["Sr", "2a", 0, 0, 0], ["Mg", "4b", 0, 0.5, 0.2496], ["Au", "2a", 0, 0, 0.6117], ["Ga", "2a", 0, 0, 0.3947]], "relaxed_in": "r²SCAN", "starting_structure": "a calculated one from the Open Quantum Materials Database"}, "ground_state": {"method": "r²SCAN", "program": "dft", "energy_above_hull_meV_per_atom": 45, "magnetic_order": "none"}, "notes_on_the_results": {"notes": ["The plasma frequency is 5.43 eV in the ab plane and 5.86 along c, with a root mean square of 5.57. On their own k-mesh, these sums have 0.62 states per eV and atom at the Fermi level.", "The resistivity times λ is 11.1 × 10⁻¹⁶ Ω m² in the ab plane and 12.5 along c, with a harmonic mean of 11.5."]}, "run_times": {"this_property": ["r²SCAN single point with band energies, 3 runs (5 atoms, 400 k-points): from 23 s (bands at 87 k-points) to 29 s (bands at 320 k-points) on 4 vCPUs (AMD EPYC), summing to 76 s.", "BoltzTraP2, band interpolation and Boltzmann transport, 2 runs (5 atoms, 5 bands): 11 s (161 irreducible k-points) and 12 s (87 irreducible k-points) on 4 vCPUs (AMD EPYC).", "Together these used 6.6 vCPU-minutes."]}}